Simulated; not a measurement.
{"material": "amorphous Si₆₂C₃₈ at 2.430 g/cm³", "nominal_atomic_percent": {"C": 38.0, "Si": 62.0}, "how_its_cells_were_made": "Learned potentials (NEPs) cooled 6 melts of about 100 atoms (starting temperature 3300 to 3500 K) at 7.7 to 120 K/ps, at the stated density. Of several coolings of each, the amorphous one of lowest energy was annealed by the learned potential PET-MAD. The amorphous ones were 6 from the NEP fitted to PBEsol. VASP, in r²SCAN+rVV10 without spin, then relaxed each glass's atoms at 0 K. Springs hindered gas molecules from forming while it was hot. The density is an input. So fast a quench leaves far more dangling bonds than a real film has, and the composition may really crystallise or unmix.", "cell": "Number 5 of 6. One cell's values scatter about the glass's.", "atoms_in_the_cell": {"C": 38, "Si": 62}, "structure": {"method": "A learned potential's quench, last relaxed in r²SCAN+rVV10 by our DFT code.", "cubic_cell_side_angstrom": 11.452, "positions_angstrom": {"C": [[3.32, 10.88, 0.87], [3.78, 2.44, 6.36], [6.53, 11.34, 6.06], [4.04, 7.0, 7.51], [4.22, 1.59, 10.45], [0.83, 10.01, 2.79], [9.28, 2.94, 8.87], [4.79, 6.61, 4.54], [11.1, 7.11, 3.15], [6.7, 3.76, 10.78], [1.87, 6.42, 9.49], [8.89, 1.16, 6.36], [6.49, 6.37, 9.15], [10.84, 9.78, 5.44], [4.74, 0.51, 3.84], [4.38, 9.32, 5.74], [5.84, 4.45, 6.5], [6.37, 3.14, 5.52], [3.56, 9.05, 3.02], [1.88, 7.97, 0.74], [1.99, 11.14, 5.2], [1.5, 0.55, 6.53], [11.22, 1.5, 4.25], [4.12, 11.22, 8.07], [4.36, 6.05, 0.01], [1.11, 5.12, 0.7], [4.05, 8.74, 10.03], [1.88, 7.77, 5.08], [2.55, 5.14, 6.52], [1.81, 9.16, 7.77], [4.12, 4.24, 9.01], [6.3, 1.97, 8.24], [8.37, 11.3, 3.5], [2.57, 5.93, 2.74], [6.24, 10.84, 10.38], [6.43, 9.27, 3.54], [4.36, 3.67, 3.47], [6.29, 9.02, 7.88]], "Si": [[9.56, 7.78, 2.29], [2.5, 4.18, 3.51], [8.56, 3.15, 2.42], [9.1, 9.16, 5.78], [7.97, 7.43, 9.99], [2.99, 1.17, 7.47], [2.98, 10.06, 9.07], [8.13, 0.9, 2.0], [5.2, 7.79, 8.71], [4.85, 9.89, 11.42], [3.03, 5.6, 8.28], [7.58, 2.6, 9.49], [5.46, 5.09, 10.16], [0.9, 10.26, 6.48], [4.98, 3.29, 7.63], [4.77, 2.31, 4.75], [9.06, 4.75, 5.92], [9.83, 2.62, 7.11], [5.28, 0.66, 9.24], [10.31, 3.56, 10.23], [2.25, 9.49, 1.71], [7.99, 6.61, 0.78], [4.4, 5.75, 6.13], [3.02, 8.33, 6.54], [10.9, 5.51, 4.48], [8.33, 4.27, 0.31], [1.2, 0.21, 3.58], [6.42, 11.09, 4.19], [0.46, 2.04, 6.01], [1.1, 6.66, 1.81], [10.8, 3.15, 3.25], [2.27, 3.48, 5.79], [7.03, 1.64, 6.5], [5.61, 6.58, 1.4], [7.35, 9.77, 9.2], [5.28, 10.31, 6.95], [0.85, 7.53, 8.26], [1.02, 3.45, 1.62], [7.15, 5.68, 7.33], [1.15, 6.32, 6.02], [5.6, 2.38, 0.14], [5.23, 8.83, 2.13], [2.99, 7.38, 10.83], [3.09, 5.1, 1.05], [2.72, 0.37, 10.84], [8.3, 9.38, 3.55], [4.06, 2.98, 1.75], [7.28, 7.92, 6.64], [5.48, 5.25, 3.4], [10.41, 7.19, 9.76], [9.74, 0.39, 4.8], [7.41, 4.12, 4.3], [8.19, 10.92, 7.02], [0.46, 5.52, 10.45], [7.26, 0.7, 11.3], [3.2, 7.33, 3.79], [3.05, 2.74, 9.55], [3.62, 10.43, 4.49], [5.7, 8.21, 4.95], [1.11, 2.28, 10.96], [0.42, 8.75, 4.09], [3.45, 0.74, 2.31]]}}, "density": {"method": "It's an input.", "g_per_cm3": 2.43}, "pressure": {"method": "The static pressure at that density, in r²SCAN+rVV10 by our DFT code.", "known_error": "It was within 1.5 GPa of VASP's in 19 films. It depends on the quench, and isn't a prediction of a deposited film's stress.", "gpa": -6.9}, "thermal_conductivity": {"method": "Calculated by the harmonic theory of Allen and Feldman, in r²SCAN+rVV10 without spin, by our plane-wave PAW DFT code. That relaxed the cell's atoms again at its volume, to 0.003 eV/Å, and found its force constants by perturbation theory, at 500 eV and the k-point (¼, ¼, ¼). They were interpolated to 4×4×4 wavevectors. The long-ranged forces of the Born charges are left out in this cell, where the filled and empty levels at that k-point, which may be a defect's, lie within 0.5 eV, and the levels there are smeared by 0.05 eV. A mode's diffusivity sums its couplings to the others by the heat flux, and we gave that sum's delta function a Gaussian's standard deviation of 1.4 meV, which is four spacings of the lower half of the modes. The modes have Bose–Einstein statistics, and the structure is frozen at every temperature. Anharmonicity, the long free paths of sound waves, any electrons' heat and a film's interfaces are left out.", "known_error": "It failed its check, and can read far too low. For 17 films of silicon nitride, silicon and carbon at room temperature, it gave a median 0.7 of the measured value, and 0.4 to 1.0 for eight in ten. It told them apart no better than one constant does. Hydrogenated silicon came out at a third of the measured value, and a bulk diamond-like carbon at under a tenth. Three carbon films read 0.8 to 1.5 at room temperature, and 0.4 to 0.9 at 100 K.", "cautions": ["Some of these results are doubtful; see the notes after them."], "at_300_k_w_per_m_k": 0.972, "along_x_y_and_z_at_300_k_w_per_m_k": [0.797, 1.05, 1.07], "by_temperature_w_per_m_k": {"100 K": 0.442, "150 K": 0.669, "200 K": 0.816, "250 K": 0.91, "300 K": 0.972, "400 K": 1.04, "500 K": 1.08, "600 K": 1.11}, "notes_on_the_results": {"cautions": ["In this cell, halving or doubling the Gaussian changes the value at 100 K by 19%."]}}, "notes_on_the_results": {"remarks": ["The cells that count have small voids, as 2% of their volume lies over 2.5 Å from any atom."]}, "run_times": ["r²SCAN+rVV10 relaxation, perturbation theory and Allen–Feldman sums in our DFT code (100 atoms): 624 s on 16 vCPUs (AMD EPYC)."]}